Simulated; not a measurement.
{"formula": "Sr3In3Al2", "space_group": "C2/m", "property": "orbital make-up of the electronic states", "method": {"name": "r²SCAN, with Löwdin's projections of the states", "program": "our DFT code", "known_error": "In our tests on 61 crystals, our DFT code and VASP agreed within 0.05 eV on a centre and 1 point on a share nine times in ten, but another choice of orbitals often changes a share by 10 to 60% of itself, and typically moves a centre by 0.1 eV, or by 0.3 for an early metal's d and 0.7 for a metal's p."}, "notes": ["Our DFT code projects the states on free atoms' orbitals, made orthogonal by Löwdin's method, and our own script averages over energy, so counts and shares are approximate.", "A shell's centre is the mean energy of the middle 80% of its filled states, over all its element's atoms, and its marks are the means around their 10% and 90% points. Its count includes its share of the bonds, so a formally empty shell has one too.", "Energies are from the Fermi level, and states are counted down to −17 eV. A shell may have gaps between its marks, so its centre is a mean and needn't be a level. Weight in a distant band can pull a mark far out, and the centre too.", "Densities of states are of both spins, and are converged to about 5%, except beside narrow peaks and in dips. Those at the Fermi level are averaged over about 0.1 eV, so beside a steep edge they take in its tail.", "The rest of the states lies in shells that aren't named, such as most elements' outer s, or in no orbital, as between the atoms. Most metals' empty p shells aren't projected on, so their neighbours' counts and shares take in part of that weight.", "The empty d shell of Sr is projected on for the shares, and not for the counts.", "The d shell of Sr is wide enough to take in part of the neighbours' states, so its weight at the Fermi level can be too high.", "These states are calculated without spin–orbit coupling, which would split In 5p."], "values": {"filled_shells": {"In 5s": {"electrons_per_atom": 1.4, "centre_eV": -5.16, "lower_mark_eV": -7.4, "upper_mark_eV": -2.3}, "In 5p": {"electrons_per_atom": 2.5, "centre_eV": -1.84, "lower_mark_eV": -4.8, "upper_mark_eV": -0.4}, "Al 3p": {"electrons_per_atom": 2.4, "centre_eV": -2.59, "lower_mark_eV": -6.8, "upper_mark_eV": -0.4}}, "states_at_the_fermi_level_per_eV_per_atom": 0.45, "mean_states_per_eV_per_atom_in_ranges_from_the_fermi_level": {"−1.5 to 0 eV": 0.56, "−0.3 to 0 eV": 0.46, "0 to 0.3 eV": 0.43, "0 to 1.5 eV": 0.5}, "shares_at_the_fermi_level_percent": {"Sr 4d": 35, "In 5p": 34, "Al 3p": 20, "In 5s": 5, "the rest": 7}, "states_at_the_fermi_level_per_eV_per_atom_of_its_element": {"Sr 4d": 0.42, "In 5s": 0.055, "In 5p": 0.4, "Al 3p": 0.36}}, "structure": {"cell": {"a": 19.21, "b": 4.301, "c": 5.981, "beta": 98.71}, "sites": [["Sr", "2a", 0, 0, 0], ["Sr", "4i", 0.1502, 0, 0.571], ["In", "2d", 0, 0.5, 0.5], ["In", "4i", 0.36, 0, 0.9318], ["Al", "4i", 0.2362, 0, 0.1334]], "relaxed_in": "r²SCAN", "starting_structure": "a calculated one from the Alexandria database"}, "ground_state": {"method": "r²SCAN", "program": "our DFT code", "energy_above_hull_meV_per_atom": 107, "magnetic_order": "none"}, "notes_on_the_results": {"notes": ["Within 1.5 eV of the Fermi level the density of states, per eV and atom and averaged over about 0.1 eV, is highest (0.70) at −1.30 eV. Within 1.5 eV of the Fermi level it is lowest (0.42) at +0.15 eV.", "The remaining notes are on the crystal's structure and ground state.", "Another structure of this formula, one from Alexandria in space group Cmcm, lies 107 meV per atom below the crystal."]}, "run_times": {"this_property": ["Our DFT code, r²SCAN single point with density of states, 2 runs (8 atoms, 486 k-points, 2,816-point k-mesh for the density of states): 75 to 96 s each on 16 vCPUs (Intel Xeon).", "Of these, the runs added for the analysis of the shells (methods run: r²SCAN) used 20 vCPU-minutes.", "Of these, the runs added for the analysis of the Fermi level (methods run: r²SCAN) used 26 vCPU-minutes.", "A calculation may also rest on runs that weren't added for it."]}}